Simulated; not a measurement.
{"formula": "MnTaO4", "space_group": "C2/m", "property": "band gap and magnetic moments under pressure", "method": {"name": "r²SCAN+U (U = 1.7 eV on Mn), from cells of slightly less and more volume with the shape and atoms relaxed, at 0 K", "program": "dft", "known_error": "In our tests of r²SCAN on nine mostly stiff crystals without moments, the gap's dE/d ln V was on average 1.0 eV from the measured one and its dE/dP 7 meV per GPa, though a soft crystal's error per GPa can be many times that, and those tests say nothing of a magnet's slopes."}, "notes": ["The slopes leave out spin–orbit coupling, which can change them.", "The remaining notes are on the crystal's structure and ground state.", "In our tests on oxides, the gap in r²SCAN with a U missed measured ones by 0.5 eV on average, and was about as often too wide as too narrow.", "r²SCAN+U can choose the wrong magnetic order, or give one to a crystal that really has none."], "caution": "Some of these results are doubtful; see the notes after them.", "values": {"gap_slope_with_pressure_meV_per_GPa": null, "gap_slope_with_log_volume_eV": null, "least_direct_gap_slope_with_log_volume_eV": -0.5, "log_moment_slope_with_log_volume": 0.25, "hydrostatic_bulk_modulus_GPa": 172}, "structure": {"cell": {"a": 13.091, "b": 3.828, "c": 6.505, "beta": 109.33}, "sites": [["Mn", "4i", 0.1972, 0, 0.3207], ["Ta", "4i", 0.1019, 0, 0.7234], ["O", "4i", 0.05, 0, 0.3623], ["O", "4i", 0.144, 0, 0.0217], ["O", "4i", 0.251, 0, 0.6372], ["O", "4i", 0.371, 0, 0.3021]], "relaxed_in": "r²SCAN+U (U = 1.7 eV on Mn)", "starting_structure": "a calculated one from the Alexandria database"}, "ground_state": {"method": "r²SCAN+U", "program": "dft", "energy_above_hull_meV_per_atom": 23, "band_gap_eV": 1.42, "band_gap_with_spin_orbit_eV": 1.42, "magnetic_order": "antiferromagnetic"}, "notes_on_the_results": {"notes": ["With 2% less and more volume (steps of 0.02 in ln V), and the shape and atoms relaxed, in the same magnetic order, the pressure changes by +3.61 and −3.27 GPa, which is a bulk modulus of 172 GPa. Each 1% of volume changes a by 0.52%, b by 0.21% and c by 0.30%, and the angles too.", "The r²SCAN+U gap changes by −10 meV when squeezed and by −3 meV when stretched. Those make no single slope. The squeezed side alone gives a dE/d ln V of 0.51 eV and the stretched side −0.13, and neither counts as a result.", "The least direct gap changes by +7 meV when squeezed and by −13 meV when stretched, so its dE/d ln V is −0.50 eV and its dE/dP is 2.9 meV per GPa. The two sides differ, so that slope is rough.", "The integral of the spin density's size, which is 0.69 μB per atom, changes by −0.48% when squeezed and by +0.51% when stretched, so d ln m/d ln V is 0.25.", "A slope of under 1 eV in the volume is within the method's error, so even its sign is unsure.", "The remaining notes are on the crystal's structure and ground state.", "The crystal lies 23 meV per atom above another structure of this formula, one from the Materials Project in space group P-1."]}, "run_times": {"this_property": ["r²SCAN+U relaxation in a fixed cell, 7 runs (12 atoms, 270 k-points, spin-polarised): from 20 s (2 steps) to 60 s (6 steps) on 16 vCPUs (AMD EPYC), summing to 4.3 min.", "r²SCAN+U single point with band energies, 3 runs (12 atoms, 270 k-points, bands at 77 k-points, spin-polarised): 16 to 19 s each on 16 vCPUs (AMD EPYC), summing to 54 s.", "Together these used 84 vCPU-minutes."]}}